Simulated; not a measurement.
{"formula": "LiRaPo2", "space_group": "P4/nmm", "property": "band gap", "method": {"name": "HSE06, without phonons or spin–orbit coupling, but for the values that name the coupling", "program": "dft", "known_error": "In our tests HSE06 closed several narrow gaps, of up to 0.3 eV, and an optical one of 0.75 eV. A zero can also be false where the real crystal has a lower symmetry."}, "notes": ["The calculation keeps the crystal's symmetry, so it could miss a gap that needs orbitals or charges to order, or atoms to pair.", "The remaining notes are on the crystal's structure and ground state.", "Nearly all the compounds of Po and Ra from which the hull is built are copies of like elements' compounds, so a missing competing phase is likelier than usual."], "values": {"band_gap_eV": 0.0, "band_gap_with_spin_orbit_eV": 0.0}, "structure": {"origin_choice": 2, "cell": {"a": 4.912, "c": 11.771}, "sites": [["Li", "2a", 0.75, 0.25, 0], ["Ra", "2c", 0.25, 0.25, 0.2706], ["Po", "2b", 0.75, 0.25, 0.5], ["Po", "2c", 0.25, 0.25, 0.865]], "relaxed_in": "r²SCAN+rVV10", "starting_structure": "a guess, made by putting other elements into another crystal's structure, with its cell estimated from like compounds, by learned potentials and a fit to DFT's volumes"}, "ground_state": {"method": "r²SCAN+rVV10", "program": "dft", "energy_above_hull_meV_per_atom": 23, "band_gap_eV": 0.0, "band_gap_with_spin_orbit_eV": 0.0, "magnetic_order": "none"}, "notes_on_the_results": {"notes": ["When HSE06 is made self-consistent with spin–orbit coupling, there is still no gap."]}, "run_times": {"this_property": ["HSE06 single point with band energies (8 atoms, 64 k-points, bands at 4 k-points): 45 s on 32 vCPUs (Intel Xeon).", "r²SCAN+SOC single point with band energies (8 atoms, 100 k-points, with a search for the band edges over many further k-points): 4.6 min on 16 vCPUs (Intel Xeon).", "HSE06+SOC single point with band energies (8 atoms, 64 k-points, bands at 2 k-points): 2.1 h on 32 vCPUs (Intel Xeon).", "r²SCAN single point, 2 runs (8 atoms): 14 s (32 k-points) and 52 s (294 k-points) on 4 vCPUs (Intel Xeon).", "r²SCAN single point with band energies (8 atoms, 192 k-points, bands at 102 k-points): 18 s on 16 vCPUs (Intel Xeon).", "Together these used 70 vCPU-hours."]}}